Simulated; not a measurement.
{"formula": "MoSeS", "space_group": "P-6m2", "property": "Seebeck coefficient against doping and temperature", "of": {"carriers": "holes"}, "method": {"name": "Boltzmann equation at a constant relaxation time, on HSE06's bands with spin–orbit coupling, as our own script fitted them to its levels and r²SCAN's", "program": "The DFT code and BoltzTraP2 26.3.1", "known_error": "In our tests on 16 doped crystals with gaps under 1 eV in r²SCAN, it missed 66 measured coefficients by 20 μV/K in the median, and nine in ten by under 70. Our checks add no k-points between the lines that a note describes, so a value can occasionally be off by several times what they show, above all where many bands cross near an edge, as in a supercell."}, "notes": ["Each mass is that of one parabolic band with as many holes and the same conductivity or Seebeck coefficient. Those are of the holes alone, and count the undoped crystal's own among them.", "The values without an axis are for grains of all orientations side by side.", "While one sign of carrier conducts, the coefficient depends on how the relaxation time changes with energy, and not on its length. The second set of values has scattering in proportion to the density of states, which in doped crystals missed measurements by more, nearly always falling short, and sometimes had the wrong sign.", "The highest power factor is sought among the dopings of 10¹⁷ to 10²¹ per cm³ that give the coefficient the carriers' own sign, and leave the Fermi level within 0.5 eV of the gap.", "Doping only moves the Fermi level in the static crystal's bands, which is crude at 10²¹ per cm³. Phonon drag and polarons are left out, and whether the crystal can be so doped or so heated isn't calculated."], "caution": "Some of these results are doubtful; see the notes after them.", "structure": {"cell": {"a": 3.237, "c": 12.766}, "sites": [["Mo", "1a", 0, 0, 0], ["Mo", "1d", "1/3", "2/3", 0.5], ["Se", "2g", 0, 0, 0.3683], ["S", "2h", "1/3", "2/3", 0.1204]], "relaxed_in": "r²SCAN+rVV10", "starting_structure": "a calculated one from the Alexandria database"}, "values": {"net_doping_per_cm3": [1e+18, 1e+19, 1e+20, 1e+21], "seebeck_coefficient_microvolt_per_K": {"300 K": [542, 345, 155, 37], "600 K": [620, 423, 228, 78], "900 K": [416, 471, 280, 115]}, "seebeck_coefficient_with_scattering_by_density_of_states_microvolt_per_K": {"300 K": [507, 312, 131, -1], "600 K": [582, 385, 191, 24], "900 K": [267, 419, 229, 52]}, "seebeck_coefficient_by_axis_microvolt_per_K": {"a": {"300 K": [543, 345, 155, 40], "600 K": [619, 422, 227, 80], "900 K": [388, 470, 280, 116]}, "c": {"300 K": [539, 343, 161, 22], "600 K": [627, 429, 236, 67], "900 K": [657, 477, 281, 108]}}, "conductivity_over_relaxation_time_1e18_per_ohm_m_s": {"300 K": [0.033, 0.33, 3.2, 25], "600 K": [0.03, 0.3, 2.9, 24], "900 K": [0.038, 0.27, 2.7, 22]}, "conductivity_over_relaxation_time_by_axis_1e18_per_ohm_m_s": {"a": {"300 K": [0.044, 0.43, 4.2, 32], "600 K": [0.04, 0.4, 3.9, 31], "900 K": [0.051, 0.36, 3.5, 29]}, "c": {"300 K": [0.012, 0.12, 1.1, 11], "600 K": [0.011, 0.11, 1.1, 9.4], "900 K": [0.012, 0.1, 1.0, 8.6]}}, "undoped_seebeck_coefficient_microvolt_per_K": {"600 K": -204, "900 K": -142}, "undoped_seebeck_coefficient_with_scattering_by_density_of_states_microvolt_per_K": {"600 K": -370, "900 K": -296}, "undoped_seebeck_coefficient_by_axis_microvolt_per_K": {"a": {"600 K": -266, "900 K": -186}, "c": {"600 K": 1018, "900 K": 700}}, "undoped_conductivity_over_relaxation_time_1e18_per_ohm_m_s": {"600 K": 0.0008, "900 K": 0.029}, "undoped_conductivity_over_relaxation_time_by_axis_1e18_per_ohm_m_s": {"a": {"600 K": 0.0011, "900 K": 0.041}, "c": {"600 K": 0.00012, "900 K": 0.0044}}, "undoped_carriers_of_each_sign_per_cm3": {"600 K": 1e+16, "900 K": 4.1e+17}, "fermi_level_below_the_valence_band_top_eV": {"300 K": [-0.1, -0.04, 0.04, 0.24], "600 K": [-0.25, -0.13, 0.0, 0.23], "900 K": [-0.42, -0.25, -0.06, 0.2]}, "conductivity_mass_in_electron_masses": {"300 K": [0.85, 0.86, 0.88, 1.1], "600 K": [0.93, 0.94, 0.96, 1.2], "900 K": [1.0, 1.0, 1.1, 1.3]}, "seebeck_mass_in_electron_masses": {"300 K": [1.5, 1.5, 1.4, 1.2], "600 K": [1.3, 1.3, 1.3, 1.4], "900 K": [1.3, 1.3, 1.3, 1.4]}, "highest_power_factor_over_relaxation_time_1e10_W_per_m_K2_s": {"300 K": 7.7, "600 K": 18, "900 K": 30}, "doping_at_that_power_factor_per_cm3": {"300 K": 1e+20, "600 K": 3e+20, "900 K": 6e+20}, "seebeck_coefficient_at_that_power_factor_microvolt_per_K": {"300 K": 158, "600 K": 154, "900 K": 142}, "gap_of_these_bands_eV": 0.97}, "ground_state": {"method": "r²SCAN+rVV10", "program": "dft", "energy_above_hull_meV_per_atom": 13, "magnetic_order": "none"}, "notes_on_the_results": {"notes": ["The bands are r²SCAN's, corrected by a fit to HSE06's own levels at 44 k-points. Near the edges the fit misses a point that is left out of it by about 6 meV, on average.", "The bands have a gap of 0.97 eV, against a gap of 0.64 eV in r²SCAN with spin–orbit coupling.", "The sums count the calculated bands' states within 1.2 eV of the band edges, with BoltzTraP2's limit on the Fermi function's argument (fd._FD_XMAX) set to 60. For the second set, our script finds the mean squared velocity at each energy in bins of 0.005 meV, on up to eight randomly shifted k-meshes.", "BoltzTraP2 interpolated the bands from 258 k-points that symmetry leaves distinct, and misses further points near the edges by about 1 meV. The crystal's lattice planes lie up to 12.8 Å apart, so each k-point near a band edge was put on a line of 12 across the zone, at right angles to those planes. As a check, the sums were repeated with lines of half as many, and with a Fourier series that is smoother from one line to the next, each time with other random shifts. That changes the given tables of Seebeck coefficients and conductivities by 3% or less, with a coefficient's size taken as at least 86 μV/K and at most 500.", "The undoped crystal's own electrons and holes change the coefficient by 10 μV/K or more up to 10¹⁸ per cm³ at 900 K, and the second set's often at heavier doping and lower temperature too. Those values hang on the gap, and on giving electrons and holes the same relaxation time.", "The undoped values hang on the gap, and the coefficient above all on the assumption that electrons and holes have the same relaxation time. At 600 K they hold only for a perfect crystal, since a real one's defects can outnumber so few carriers. At 300 K so few carriers cross the gap that they aren't given.", "The remaining notes are on the crystal's structure and ground state.", "At its size, the gap in r²SCAN+rVV10 is typically 20 to 40% too narrow, by our tests, and can be under half the real one."]}, "run_times": {"this_property": ["r²SCAN single point, 2 runs (6 atoms): 5 s (98 k-points) and 7 s (432 k-points) on 4 vCPUs (AMD EPYC).", "r²SCAN single point with band energies, 2 runs (6 atoms, 300 k-points): 6 s (bands at 13 k-points) and 13 s (bands at 124 k-points) on 4 vCPUs (AMD EPYC).", "r²SCAN+SOC single point with band energies, 3 runs (6 atoms, 243 k-points): from 10 s (bands at 38 k-points) to 30 s (bands at 143 k-points) on 16 vCPUs, summing to 61 s.", "r²SCAN+SOC single point with band energies, 4 runs (6 atoms, 243 k-points): from 19 s (bands at 5 k-points) to 25 s (bands at 20 k-points) on 4 vCPUs (AMD EPYC), summing to 87 s.", "Gaussian-process model of a hybrid's correction to the bands, 3 runs: 1 to 2 s each on 4 vCPUs (AMD EPYC), summing to 5 s.", "HSE06+SOC single point with band energies, 2 runs (6 atoms, 72 k-points, light settings): 72 s (bands at 12 k-points) and 86 s (bands at 18 k-points) on 16 vCPUs (AMD EPYC).", "BoltzTraP2, band interpolation and Boltzmann transport, 3 runs (6 atoms, 12 bands): from 24 s (192 irreducible k-points) to 28 s (258 irreducible k-points) on 4 vCPUs (AMD EPYC), summing to 78 s.", "Together these used 72 vCPU-minutes."]}}